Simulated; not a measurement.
{"title": "Co-reactant's ligand exchange, on α-cristobalite SiO₂(101) with 4.9 single silanols per nm²: first SiCl₄ binds at O–H and loses Cl as HCl; and in this step NH₃ replaces the grafted group's Cl with NH₂, releasing HCl", "sort": "co-reactant's ligand exchange", "process": "Steps of this sort occur in a co-reactant's half-cycle of atomic layer deposition. These molecules and this surface are one of many combinations that were calculated for comparison, and need not be a working process.", "equation": "O–SiCl₃* + NH₃ → O–SiCl₂(NH₂)* + HCl", "notation": "A star marks what is bound to the surface. The atoms before a grafted atom count the surface's hydrogens that its ligands have taken, and it may be bonded to more.", "surface": "α-cristobalite SiO₂(101) with 4.9 single silanols per nm², carrying the product of O–H* + SiCl₄ → O–SiCl₃* + HCl. Its Si atom is bonded to one O of the face's own", "molecules": ["SiCl₄, silicon tetrachloride", "NH₃, ammonia", "HCl, hydrogen chloride"], "series": [{"series": "on several surfaces: first SiCl₄ binds at X–H and loses Cl as HCl; and in this step NH₃ replaces the grafted group's Cl with NH₂, releasing HCl", "what_changes": "the surface", "here": "α-cristobalite SiO₂(101) with 4.9 single silanols per nm²"}, {"series": "on α-cristobalite SiO₂(101) with 4.9 single silanols per nm²: first MCl₄ binds at O–H and loses Cl as HCl; and in this step NH₃ replaces the grafted group's Cl with NH₂, releasing HCl", "what_changes": "the central atom M", "here": "Si"}, {"series": "on α-cristobalite SiO₂(101) with 4.9 single silanols per nm²: first SiL₄ binds at O–H and loses L as HL; and in this step NH₃ replaces the grafted group's L with NH₂, releasing HL", "what_changes": "the ligand L", "here": "Cl"}, {"series": "on α-cristobalite SiO₂(101) with 4.9 single silanols per nm²: first a precursor of Si binds at O–H and loses Cl as HCl; and in this step NH₃ replaces the grafted group's Cl with NH₂, releasing HCl", "what_changes": "the rest of the precursor", "here": "SiCl₄"}, {"series": "on α-cristobalite SiO₂(101) with 4.9 single silanols per nm²: first SiCl₄ binds at O–H and loses Cl as HCl; and in this step HY replaces the grafted group's Cl with Y, releasing HCl", "what_changes": "the molecule HY", "here": "NH₃"}], "method": {"slab": "The slab was cut from the bulk crystal, with two sheets of tetrahedra. Its lowest layers are held at the bulk's places, and their cut bonds are capped with H. Its top was annealed with the learned potential PET-MAD-S 1.6, and r²SCAN+rVV10 then chose among several forms. The cell has r²SCAN+rVV10's own lattice constants. For this record DFT relaxed all but the 40 held atoms of the slab's 115 (Si₃₃H₁₅O₆₄Cl₃), in a periodic cell of 12.86 by 12.86 Å at 99° (1.63 nm²) that is 25 Å high.", "dft": "Plane-wave PAW DFT in our DFT code, with a cutoff of 540 eV (around which the plane waves fade out), the Γ point alone, Gaussian smearing of 0.01 eV and a dipole correction. Each gas is one molecule in a box, at the same cutoff. Structures were converged on r²SCAN+rVV10's own forces, to 0.03 eV/Å unless a doubt says otherwise, by our optimiser, in which a learned potential only chooses the next point. Each energy is then a single point with a search for lower electronic states, magnetic ones included. The values in HSE06-D3(BJ), rev-vdW-DF2, RPBE and ωB97M-V are such single points on r²SCAN+rVV10's structures, and not those methods' own minima or saddles. RPBE has no dispersion term, so can put a state that dispersion binds, as it does a large adsorbed molecule, far too high.", "search": "Paths were searched with the potential PET-MAD (PET-MAD-S 1.6, learned from r²SCAN without spin), with D3(BJ) added. From 7 choices of reacting atoms it relaxed 218 poses with the bonds half made, tried to climb from 32 of them to saddles, and drove the bonds from 20 other starts, and found 41 paths, repeats included. The choices were of these sorts: at the grafted Si, with the molecule's hydrogen going straight to the Cl; at the grafted Si, with the molecule's proton passed on by an OH bonded to one Si. A second learned potential made 182 further searches for saddles and relaxed 200 poses of the adsorbed gas. 8 of the lowest paths were then tried in DFT. Each saddle has a negative curvature in DFT, and was followed down on both sides. A lower path, or another reaction altogether, may exist. Any barrier between the gas and the path's start wasn't searched for in DFT.", "clusters": "A value “on a cluster” is the slab's in ωB97M-V, plus the named method's less ωB97M-V's on H8Cl3NO2Si2, which is cut from each structure around the reacting atoms, with H on its 4 cut bonds. A gas is its own cluster. Those runs are our DFT code's, all-electron and scalar-relativistic, with the functionals in x2c-TZVPPall with added diffuse functions, and with no counterpoise correction. CCSD(T) is on restricted Hartree–Fock orbitals, with a frozen core and frozen natural orbitals, in x2c-TZVPPall, and MP2 adds the step to x2c-QZVPPall with diffuse functions, without extrapolating. Whatever the cluster leaves out, such as most of a molecule's binding by dispersion, stays the hybrid's. As a test of the cut, the change from r²SCAN+rVV10 to ωB97M-V in the barrier differs by 0.01 eV between cluster and slab, or 2% of that value.", "zero_point_terms": "They are harmonic, from the vibrations of 12 atoms at and around the reacting bonds, with all the others held. Each is for r²SCAN+rVV10's own states, and needn't suit a method whose value is between others.", "warnings": "The optimiser's points go through the program's interface for dynamics, which can warn of a trajectory's energy whenever the search jumps to an unrelated structure. A real change of electronic state at a given structure shows against its single point, and is then listed as a doubt."}, "known_errors": ["This sort of step missed our check against measurements. Against 4 measured apparent activation energies, of silanes with silica's OH and of water with Al–CH₃, with zero-point terms added, r²SCAN+rVV10 was off by 0.27 eV on average (31% of their mean size), and too low in 2. On the same structures the error was 0.26 eV (30%) in HSE06-D3(BJ), 0.28 eV (33%) in rev-vdW-DF2, 0.48 eV (56%) in RPBE. Of 5 differences over 0.3 eV between those cases, r²SCAN+rVV10 had the right sign in 3, and was off by 0.45 eV (55%) on average. One reference was measured in supercritical CO₂, and one is our slope through two measured rates. No barrier of a metal precursor, or on a nitride, was checked. As a rough test of energies, one molecule's ligand exchanges in r²SCAN+rVV10 released this share of a whole cycle's measured heat, which includes the film's condensation: 72% for Al₂O₃.", "In 97 random steps of this kind, searched with one potential, a second search with twice the tries found a path more than 0.1 eV lower, or one with no barrier, in 16, where barriers averaged 0.9 eV. Three slower ones hadn't ended, and neither search can find a mechanism that wasn't among its routes.", "On our structures, mostly of non-metals, VASP's single points repeated 133 of r²SCAN+rVV10's barriers to 0.008 eV on average (1% of their mean size), and 159 reaction energies to 0.012 eV (1%). A finer k-mesh moved such values by under 0.01 eV on average (under 1%), and by 0.17 eV at most.", "Energies are electronic ones, extrapolated to no smearing, with no zero-point, thermal or entropy terms and no spin–orbit coupling. They hold for this slab and coverage, and the slab's size wasn't varied for this case."], "reacting_bonds": {"site_and_mechanism": "at the grafted Si, with the molecule's proton passed on by an OH bonded to one Si", "bonds_to_form": ["Si112–N116", "H117–O105", "H109–Cl113"], "bonds_to_break": ["N116–H117", "O105–H109", "Si112–Cl113"]}, "outcome": "Three saddles were found on the path. The path's largest rise is from intermediate 1 to the products apart.", "values": [{"quantity": "barrier", "definition": "The energy of saddle 1 less that of the adsorbed complex. It's the path's largest rise from a minimum to a later saddle. The path itself starts 0.13 eV above the latter, and no barrier between those two was calculated. In CCSD(T) on a cluster and ωB97M-V, another of the path's saddles or minima gives a larger value, which is the one given.", "eV": {"r²SCAN+rVV10": 0.58, "CCSD(T) on a cluster": 0.66, "HSE06-D3(BJ)": 0.6, "rev-vdW-DF2": 0.62, "RPBE": 0.67, "ωB97M-V": 0.64}, "agreement": "The slab's 4 methods with dispersion span 0.06 eV, or 10% of r²SCAN+rVV10's value.", "zero_point_term_to_add_eV": {"r²SCAN+rVV10": -0.02}}, {"quantity": "saddle's energy from the gas", "definition": "The energy of saddle 1 less that of the reactants apart. It's negative where the saddle lies below the gas's level. In CCSD(T) on a cluster and ωB97M-V, another of the path's saddles or minima gives a larger value, which is the one given.", "eV": {"r²SCAN+rVV10": -0.16, "CCSD(T) on a cluster": 0.01, "HSE06-D3(BJ)": -0.11, "rev-vdW-DF2": -0.08, "RPBE": 0.31, "ωB97M-V": -0.03}, "agreement": "The slab's 4 methods with dispersion agree on the sign, and span 0.13 eV, or 81% of r²SCAN+rVV10's value. RPBE, without dispersion, has the opposite sign to r²SCAN+rVV10.", "zero_point_term_to_add_eV": {"r²SCAN+rVV10": 0.07}}, {"quantity": "reverse barrier, out of an earlier well", "definition": "The energy of saddle 1 less that of intermediate 1. It's the largest such rise on the way back from the path's end. Intermediate 1 comes before the step's own change is complete, and from the path's end back to it the largest rise is only 0.21 eV in r²SCAN+rVV10.", "eV": {"r²SCAN+rVV10": 0.58, "CCSD(T) on a cluster": 0.51, "HSE06-D3(BJ)": 0.6, "rev-vdW-DF2": 0.58, "RPBE": 0.42, "ωB97M-V": 0.52}, "agreement": "The slab's 4 methods with dispersion span 0.08 eV, or 14% of r²SCAN+rVV10's value.", "zero_point_term_to_add_eV": {"r²SCAN+rVV10": -0.1}}, {"quantity": "largest rise", "definition": "Each method's own largest rise from one state to a later one, between the reactants and the products, among the states that it calculated. In r²SCAN+rVV10 it's from intermediate 1 to the products apart.", "eV": {"r²SCAN+rVV10": 0.78, "CCSD(T) on a cluster": 0.69, "HSE06-D3(BJ)": 0.76, "rev-vdW-DF2": 0.74, "RPBE": 0.67, "ωB97M-V": 0.72}, "agreement": "The slab's 4 methods with dispersion span 0.06 eV, or 8% of r²SCAN+rVV10's value.", "zero_point_term_to_add_eV": {"r²SCAN+rVV10": -0.22}}, {"quantity": "adsorption energy", "definition": "The energy of intermediate 1 less that of the reactants apart. It's negative where the gas binds. In that state Si112–N116 formed already, though none of the step's bonds has parted. But that state lies past the path's highest saddle, so it isn't the one in which the gas first binds. Only places near the reacting sites were searched.", "eV": {"r²SCAN+rVV10": -0.74, "CCSD(T) on a cluster": -0.61, "HSE06-D3(BJ)": -0.72, "rev-vdW-DF2": -0.65, "RPBE": -0.11, "ωB97M-V": -0.67}, "agreement": "The slab's 4 methods with dispersion agree on the sign, and span 0.09 eV, or 12% of r²SCAN+rVV10's value. RPBE, without dispersion, has the same sign as r²SCAN+rVV10.", "zero_point_term_to_add_eV": {"r²SCAN+rVV10": 0.17}}, {"quantity": "reaction energy", "definition": "The energy of the products apart less that of the reactants apart. It's negative where the step releases energy. The surface after was relaxed from this path's end, and may not be in its lowest form.", "eV": {"r²SCAN+rVV10": 0.05, "CCSD(T) on a cluster": 0.04, "HSE06-D3(BJ)": 0.04, "rev-vdW-DF2": 0.03, "RPBE": 0.12, "ωB97M-V": 0.05}, "agreement": "The slab's 4 methods with dispersion agree on the sign, and span 0.02 eV. RPBE, without dispersion, has the same sign as r²SCAN+rVV10.", "zero_point_term_to_add_eV": {"r²SCAN+rVV10": -0.05}}, {"quantity": "reaction energy to the lowest product found", "definition": "The same equation's energy, to the lowest product of a separate search over sites and conformers, which a learned potential proposed and DFT relaxed. No path to that product was calculated. This case's series take this value. Its route or site, before it relaxed: at the grafted Si, with the molecule's hydrogen going straight to the Cl. In it Si112 is bonded to O98, N116, Cl115 and Cl114; N116 is bonded to H118, H119 and Si112.", "eV": {"r²SCAN+rVV10": -0.05, "HSE06-D3(BJ)": -0.03, "rev-vdW-DF2": -0.06, "RPBE": 0.06, "ωB97M-V": -0.05}, "agreement": "The slab's 4 methods with dispersion agree on the sign, and span 0.03 eV. RPBE, without dispersion, has the opposite sign to r²SCAN+rVV10."}, {"quantity": "reaction energy before anything leaves", "definition": "The energy of the path's end less that of the reactants apart.", "eV": {"r²SCAN+rVV10": -0.5, "CCSD(T) on a cluster": -0.43, "HSE06-D3(BJ)": -0.49, "rev-vdW-DF2": -0.46, "RPBE": -0.01, "ωB97M-V": -0.42}, "agreement": "The slab's 4 methods with dispersion agree on the sign, and span 0.08 eV, or 16% of r²SCAN+rVV10's value.", "zero_point_term_to_add_eV": {"r²SCAN+rVV10": 0.01}}, {"quantity": "desorption energy of what leaves", "definition": "The energy of the products apart less that of the path's end. It includes the surface's relaxation afterwards, and no barrier to it was searched for.", "eV": {"r²SCAN+rVV10": 0.54, "CCSD(T) on a cluster": 0.46, "HSE06-D3(BJ)": 0.54, "rev-vdW-DF2": 0.5, "RPBE": 0.13, "ωB97M-V": 0.47}, "agreement": "The slab's 4 methods with dispersion agree on the sign, and span 0.07 eV, or 13% of r²SCAN+rVV10's value. RPBE, without dispersion, has the same sign as r²SCAN+rVV10.", "zero_point_term_to_add_eV": {"r²SCAN+rVV10": -0.06}}], "rate_constants": {"about": "log₁₀ of rates in s⁻¹ over one saddle at one site, by harmonic transition-state theory. Each takes its method's energies, and r²SCAN+rVV10's quantum vibrations of the atoms that the zero-point terms cover, with those under 50 cm⁻¹ raised to that. The spread is that of the methods with dispersion. It isn't the whole error, since tunnelling, other paths, anharmonic motion and the other atoms' entropy are left out. None is given where a barrier is too low for the theory, or from a molecule that the method binds by under 3kT. They haven't been checked against measurements, and aren't rates of growth or etching.", "tables": [{"of": "From the gas over saddle 1. It's for a free site and an ideal gas at 1 Torr, and holds while adsorbed molecules mostly desorb again. None is given where they would mostly fill the site. In CCSD(T) on a cluster and ωB97M-V another saddle or minimum gives a larger rise, so there the step is probably slower. The products lie above this saddle, so the whole step can be far slower.", "rates": [{"celsius": 100, "log10_per_second": {"r²SCAN+rVV10": 3.9, "CCSD(T) on a cluster": 3.2, "HSE06-D3(BJ)": 3.4, "rev-vdW-DF2": 2.8, "RPBE": -2.4, "ωB97M-V": 3.8}, "spread_in_decades": 1.1}, {"celsius": 200, "log10_per_second": {"r²SCAN+rVV10": 3.7, "CCSD(T) on a cluster": 3.1, "HSE06-D3(BJ)": 3.3, "rev-vdW-DF2": 2.9, "RPBE": -1.2, "ωB97M-V": 3.6}, "spread_in_decades": 0.8}, {"celsius": 300, "log10_per_second": {"r²SCAN+rVV10": 3.6, "CCSD(T) on a cluster": 3.1, "HSE06-D3(BJ)": 3.2, "rev-vdW-DF2": 2.9, "RPBE": -0.5, "ωB97M-V": 3.5}, "spread_in_decades": 0.7}, {"celsius": 400, "log10_per_second": {"r²SCAN+rVV10": 3.6, "CCSD(T) on a cluster": 3.2, "HSE06-D3(BJ)": 3.2, "rev-vdW-DF2": 3.0, "RPBE": 0.1, "ωB97M-V": 3.5}, "spread_in_decades": 0.6}]}, {"of": "From the adsorbed complex over saddle 1. The molecule can desorb instead, so this doesn't rank gases by how readily they react. In CCSD(T) on a cluster and ωB97M-V another saddle or minimum gives a larger rise, so there the step is probably slower. The products lie above this saddle, so the whole step can be far slower.", "rates": [{"celsius": 100, "log10_per_second": {"r²SCAN+rVV10": 5.2, "CCSD(T) on a cluster": 5.6, "HSE06-D3(BJ)": 4.9, "rev-vdW-DF2": 4.6, "RPBE": 4.0, "ωB97M-V": 6.0}, "spread_in_decades": 1.4}, {"celsius": 200, "log10_per_second": {"r²SCAN+rVV10": 6.9, "CCSD(T) on a cluster": 7.2, "HSE06-D3(BJ)": 6.7, "rev-vdW-DF2": 6.4, "RPBE": 5.9, "ωB97M-V": 7.5}, "spread_in_decades": 1.1}, {"celsius": 300, "log10_per_second": {"r²SCAN+rVV10": 8.0, "CCSD(T) on a cluster": 8.3, "HSE06-D3(BJ)": 7.8, "rev-vdW-DF2": 7.6, "RPBE": 7.2, "ωB97M-V": 8.5}, "spread_in_decades": 0.9}, {"celsius": 400, "log10_per_second": {"r²SCAN+rVV10": 8.8, "CCSD(T) on a cluster": 9.0, "HSE06-D3(BJ)": 8.6, "rev-vdW-DF2": 8.5, "RPBE": 8.1, "ωB97M-V": 9.3}, "spread_in_decades": 0.8}]}, {"of": "Backwards from intermediate 1 over saddle 1.", "rates": [{"celsius": 100, "log10_per_second": {"r²SCAN+rVV10": 7.2, "CCSD(T) on a cluster": 8.1, "HSE06-D3(BJ)": 6.8, "rev-vdW-DF2": 7.2, "RPBE": null, "ωB97M-V": 8.0}, "spread_in_decades": 1.3}, {"celsius": 200, "log10_per_second": {"r²SCAN+rVV10": 8.7, "CCSD(T) on a cluster": 9.5, "HSE06-D3(BJ)": 8.4, "rev-vdW-DF2": 8.8, "RPBE": null, "ωB97M-V": 9.4}, "spread_in_decades": 1.1}, {"celsius": 300, "log10_per_second": {"r²SCAN+rVV10": 9.7, "CCSD(T) on a cluster": 10.4, "HSE06-D3(BJ)": 9.5, "rev-vdW-DF2": 9.8, "RPBE": null, "ωB97M-V": 10.3}, "spread_in_decades": 0.9}, {"celsius": 400, "log10_per_second": {"r²SCAN+rVV10": 10.5, "CCSD(T) on a cluster": 11.0, "HSE06-D3(BJ)": 10.3, "rev-vdW-DF2": 10.5, "RPBE": null, "ωB97M-V": 10.9}, "spread_in_decades": 0.7}]}]}, "notes": ["Where two minima follow each other on the path, the saddle between them wasn't located. They can differ in conformation or in bonding."], "states": {"about": "All of these are r²SCAN+rVV10's, unless a key names another method. An atom's number is its place in the cell, and a bonded neighbour is any atom within about 1.3 times the sum of the covalent radii, which at a saddle can be a mere contact. Energies count from the surface before the step, with any arriving gas far away. An imaginary wavenumber is from DFT's curvature along a direction that the optimiser's model gave, so its size is a lower limit. Stiff vibrations are the harmonic ones above 1300 cm⁻¹, of the atoms around the reacting bonds alone. A slab's gap and edges are those of the whole thin slab at its k-points, surface states and underside included, so they aren't the material's own. Where a molecule has no bound empty level, its LUMO is a state of its box. The dipole is the whole cell's, and is positive where its positive end is on top.", "in_order": [{"state": "the surface before the step", "is": "a minimum", "lengths_Å": {"H109–Cl113": 2.47, "O105–H109": 0.96, "Si112–Cl113": 2.03}, "stiff_vibrations_per_cm": [3784], "bonded_neighbours_Å": {"O105": "H109 0.96, Si82 1.62", "H109": "O105 0.96", "Si112": "O98 1.60, Cl114 2.02, Cl115 2.02, Cl113 2.03", "Cl113": "Si112 2.03"}, "bader_charges_e": {"O105": -1.46, "H109": 0.62, "Si112": 3.13, "Cl113": -0.76}, "gap_eV": {"r²SCAN+rVV10": 6.63, "HSE06-D3(BJ)": 7.7}, "band_edges_from_the_vacuum_eV": {"r²SCAN+rVV10": {"highest_filled": -8.24, "lowest_empty": -1.61}, "HSE06-D3(BJ)": {"highest_filled": -9.14, "lowest_empty": -1.44}}, "dipole_e_Å": -0.11}, {"state": "the arriving gas", "is": "a molecule of NH₃", "lengths_Å": {"N116–H117": 1.01}, "stiff_vibrations_per_cm": [1670, 1671, 3475, 3592, 3594], "bonded_neighbours_Å": {"N116": "H119 1.01, H117 1.01, H118 1.01", "H117": "N116 1.01"}, "bader_charges_e": {"N116": -1.05, "H117": 0.35}, "homo_lumo_gap_eV": {"r²SCAN+rVV10": 6.23, "HSE06-D3(BJ)": 6.76}}, {"state": "the adsorbed complex", "is": "a minimum off the path, the lowest that was found with the gas whole, which may lie at another site", "energy_eV": -0.73, "lengths_Å": {"N116–H117": 1.02, "N116–H109": 1.66, "H117–O104": 2.22}, "stiff_vibrations_per_cm": [1661, 1679, 2732, 3441, 3545, 3582], "bonded_neighbours_Å": {"O104": "H108 0.96, Si81 1.62", "H109": "O105 1.02", "N116": "H119 1.01, H118 1.01, H117 1.02", "H117": "N116 1.02"}, "bader_charges_e": {"O104": -1.45, "H109": 0.64, "N116": -1.1, "H117": 0.42, "sum over the atoms from the gas": 0.07}, "gap_eV": {"r²SCAN+rVV10": 6.12, "HSE06-D3(BJ)": 7.08}, "dipole_e_Å": 0.14}, {"state": "the path's start", "is": "a minimum", "energy_eV": -0.61, "lengths_Å": {"Si112–N116": 4.91, "H117–O105": 3.19, "H109–Cl113": 3.9, "N116–H117": 1.02, "O105–H109": 1.01, "Si112–Cl113": 2.04}}, {"state": "saddle 1", "is": "a saddle", "energy_eV": -0.16, "lengths_Å": {"Si112–N116": 2.87, "H117–O105": 2.33, "H109–Cl113": 2.86, "N116–H117": 1.02, "O105–H109": 0.96, "Si112–Cl113": 2.05}, "angles_deg": {"H117–N116–Si112": 133, "Cl113–Si112–N116": 78, "N116–H117–O105": 126, "H109–O105–H117": 71, "O105–H109–Cl113": 149, "Si112–Cl113–H109": 87}, "imaginary_wavenumber_per_cm": 185, "stiff_vibrations_per_cm": [1660, 1668, 3453, 3560, 3574, 3832], "bonded_neighbours_Å": {"O105": "H109 0.96, Si82 1.61", "H109": "O105 0.96", "Si112": "O98 1.60, Cl115 2.03, Cl113 2.05, Cl114 2.06", "Cl113": "Si112 2.05", "N116": "H118 1.01, H119 1.01, H117 1.02", "H117": "N116 1.02"}, "bader_charges_e": {"O105": -1.45, "H109": 0.62, "Si112": 3.12, "Cl113": -0.77, "N116": -1.09, "H117": 0.4}, "gap_eV": {"r²SCAN+rVV10": 5.4, "HSE06-D3(BJ)": 6.33}, "dipole_e_Å": 0.01}, {"state": "intermediate 1", "is": "a minimum", "energy_eV": -0.74, "lengths_Å": {"Si112–N116": 1.96, "H117–O105": 1.92, "H109–Cl113": 2.74, "N116–H117": 1.03, "O105–H109": 0.96, "Si112–Cl113": 2.09}, "stiff_vibrations_per_cm": [1389, 1635, 1667, 3282, 3469, 3544, 3812], "bonded_neighbours_Å": {"O105": "H109 0.96, Si82 1.63", "H109": "O105 0.96", "Si112": "O98 1.63, N116 1.96, Cl115 2.07, Cl113 2.09, Cl114 2.23", "Cl113": "Si112 2.09", "N116": "H119 1.02, H118 1.02, H117 1.03, Si112 1.96", "H117": "N116 1.03"}, "bader_charges_e": {"O105": -1.44, "H109": 0.62, "Si112": 3.12, "Cl113": -0.77, "N116": -1.28, "H117": 0.48}, "gap_eV": {"r²SCAN+rVV10": 5.95, "HSE06-D3(BJ)": 6.76}, "dipole_e_Å": -0.12}, {"state": "intermediate 2", "is": "a minimum", "energy_eV": -0.43, "lengths_Å": {"Si112–N116": 1.88, "H117–O105": 1.78, "H109–Cl113": 2.18, "N116–H117": 1.04, "O105–H109": 0.98, "Si112–Cl113": 2.35}}, {"state": "saddle 2", "is": "a saddle", "energy_eV": -0.37, "lengths_Å": {"Si112–N116": 1.84, "H117–O105": 1.7, "H109–Cl113": 2.02, "N116–H117": 1.05, "O105–H109": 0.99, "Si112–Cl113": 2.83}, "angles_deg": {"H117–N116–Si112": 112, "Cl113–Si112–N116": 73, "N116–H117–O105": 163, "H109–O105–H117": 86, "O105–H109–Cl113": 152, "Si112–Cl113–H109": 91}, "imaginary_wavenumber_per_cm": 87, "stiff_vibrations_per_cm": [1444, 1591, 1652, 2881, 3169, 3418, 3502], "bonded_neighbours_Å": {"O105": "H109 0.99, Si82 1.62", "H109": "O105 0.99", "Si112": "O98 1.60, N116 1.84, Cl114 2.02, Cl115 2.07", "Cl113": "none", "N116": "H119 1.02, H118 1.02, H117 1.05, Si112 1.84", "H117": "N116 1.05"}, "bader_charges_e": {"O105": -1.48, "H109": 0.63, "Si112": 3.14, "Cl113": -0.74, "N116": -1.41, "H117": 0.54}, "gap_eV": {"r²SCAN+rVV10": 5.45, "HSE06-D3(BJ)": 6.21}, "dipole_e_Å": 0.04}, {"state": "intermediate 3", "is": "a minimum", "energy_eV": -0.58, "lengths_Å": {"Si112–N116": 1.79, "H117–O105": 1.98, "H109–Cl113": 2.14, "N116–H117": 1.03, "O105–H109": 0.99, "Si112–Cl113": 3.83}}, {"state": "saddle 3", "is": "a saddle", "energy_eV": -0.29, "lengths_Å": {"Si112–N116": 1.77, "H117–O105": 1.21, "H109–Cl113": 1.61, "N116–H117": 1.28, "O105–H109": 1.16, "Si112–Cl113": 4.11}, "angles_deg": {"H117–N116–Si112": 115, "Cl113–Si112–N116": 69, "N116–H117–O105": 175, "H109–O105–H117": 100, "O105–H109–Cl113": 172, "Si112–Cl113–H109": 63}, "imaginary_wavenumber_per_cm": 765, "stiff_vibrations_per_cm": [1395, 1455, 1592, 1659, 3342, 3510], "bonded_neighbours_Å": {"O105": "H109 1.16, H117 1.21, Si82 1.63", "H109": "O105 1.16, Cl113 1.61", "Si112": "O98 1.60, N116 1.77, Cl114 2.01, Cl115 2.02", "Cl113": "H109 1.61", "N116": "H119 1.02, H118 1.03, H117 1.28, Si112 1.77", "H117": "O105 1.21, N116 1.28"}, "bader_charges_e": {"O105": -1.46, "H109": 0.57, "Si112": 3.18, "Cl113": -0.69, "N116": -1.52, "H117": 0.6}, "gap_eV": {"r²SCAN+rVV10": 5.02, "HSE06-D3(BJ)": 5.83}, "dipole_e_Å": -0.15}, {"state": "the path's end", "is": "a minimum", "energy_eV": -0.5, "lengths_Å": {"Si112–N116": 1.71, "H117–O105": 1.0, "H109–Cl113": 1.33, "N116–H117": 1.75, "O105–H109": 1.7, "Si112–Cl113": 4.72}, "stiff_vibrations_per_cm": [1589, 2324, 3100, 3448, 3575], "bonded_neighbours_Å": {"O105": "H117 1.00, Si82 1.62", "H109": "Cl113 1.33", "Si112": "O98 1.61, N116 1.71, Cl114 2.03, Cl115 2.04", "Cl113": "H109 1.33", "N116": "H119 1.01, H118 1.02, Si112 1.71", "H117": "O105 1.00"}, "bader_charges_e": {"O105": -1.48, "H109": 0.41, "Si112": 3.18, "Cl113": -0.44, "N116": -1.58, "H117": 0.64}, "gap_eV": {"r²SCAN+rVV10": 6.33, "HSE06-D3(BJ)": 7.2}, "dipole_e_Å": -0.05}, {"state": "the surface after the step", "is": "a minimum", "lengths_Å": {"Si112–N116": 1.7, "H117–O105": 0.98, "N116–H117": 1.86}, "stiff_vibrations_per_cm": [1584, 3409, 3480, 3597], "bonded_neighbours_Å": {"O105": "H117 0.98, Si82 1.60", "Si112": "O98 1.61, N116 1.70, Cl115 2.04, Cl114 2.04", "N116": "H119 1.01, H118 1.02, Si112 1.70", "H117": "O105 0.98"}, "bader_charges_e": {"O105": -1.5, "Si112": 3.18, "N116": -1.59, "H117": 0.64}, "gap_eV": {"r²SCAN+rVV10": 6.24, "HSE06-D3(BJ)": 7.15}, "band_edges_from_the_vacuum_eV": {"r²SCAN+rVV10": {"highest_filled": -7.66, "lowest_empty": -1.41}, "HSE06-D3(BJ)": {"highest_filled": -8.4, "lowest_empty": -1.25}}, "dipole_e_Å": 0.07}, {"state": "the leaving gas", "is": "a molecule of HCl", "lengths_Å": {"H109–Cl113": 1.28}, "stiff_vibrations_per_cm": [2970], "bonded_neighbours_Å": {"H109": "Cl113 1.28", "Cl113": "H109 1.28"}, "bader_charges_e": {"H109": 0.29, "Cl113": -0.29}, "homo_lumo_gap_eV": {"r²SCAN+rVV10": 7.77, "HSE06-D3(BJ)": 8.29}}]}, "structures": {"about": "Positions in Å of the reacting groups and the atoms that hold them, with the vacuum along +z. The slab is periodic in its plane, so two bonded atoms may be printed a cell apart. The minima and saddles are r²SCAN+rVV10's.", "the path's start": "Si82 3.44 2.71 12.85; O98 3.42 -1.46 13.80; O105 3.26 2.01 14.27; H109 2.59 2.41 14.92; Si112 3.06 -1.59 15.35; Cl113 4.50 -0.64 16.44; Cl114 3.02 -3.56 15.87; Cl115 1.26 -0.77 15.76; N116 1.38 2.99 15.89; H117 0.95 3.83 15.51; H118 0.69 2.25 15.84; H119 1.59 3.16 16.87", "saddle 1": "Si82 3.43 2.78 12.81; O98 3.38 -1.58 13.90; O105 3.19 2.17 14.29; H109 3.50 1.29 14.52; Si112 3.51 -2.02 15.44; Cl113 4.43 -0.54 16.51; Cl114 4.86 -3.58 15.52; Cl115 1.87 -2.87 16.29; N116 1.48 0.01 15.57; H117 1.42 0.94 15.17; H118 0.66 -0.48 15.22; H119 1.34 0.10 16.57", "saddle 2": "Si82 3.43 2.78 12.79; O98 3.33 -1.51 13.90; O105 3.24 2.14 14.27; H109 4.03 1.73 14.70; Si112 2.76 -1.47 15.38; Cl113 4.91 0.31 15.83; Cl114 3.71 -2.43 16.87; Cl115 0.97 -2.50 15.33; N116 2.02 0.18 15.73; H117 2.35 0.91 15.04; H118 1.00 0.16 15.69; H119 2.33 0.53 16.64", "saddle 3": "Si82 3.47 2.71 12.81; O98 3.27 -1.47 13.82; O105 3.43 2.07 14.30; H109 4.44 1.82 14.82; Si112 2.60 -1.32 15.27; Cl113 5.72 1.32 15.65; Cl114 3.92 -1.66 16.74; Cl115 1.02 -2.57 15.47; N116 2.02 0.34 15.41; H117 2.73 1.21 14.79; H118 1.09 0.50 15.02; H119 2.00 0.66 16.38", "the path's end": "Si82 3.47 2.71 12.82; O98 3.30 -1.45 13.79; O105 3.48 2.14 14.34; H109 5.03 1.91 15.01; Si112 2.67 -1.36 15.26; Cl113 6.24 1.72 15.52; Cl114 4.16 -1.45 16.64; Cl115 1.41 -2.93 15.53; N116 1.92 0.17 15.45; H117 2.88 1.42 14.68; H118 1.06 0.35 14.94; H119 1.80 0.48 16.41"}, "run_times": ["search for the lowest product with the learned potential PET-MAD and D3(BJ), 2 runs (117 to 119 atoms): 307 to 669 s each on 16 vCPUs (AMD EPYC, Intel Xeon).", "first guesses at the step's saddles with the learned potential PET-MAD and D3(BJ), 2 runs (117 to 119 atoms): 389 to 483 s each on 16 vCPUs (AMD EPYC).", "relaxations with a learned potential, and not DFT, 3 runs (115 to 119 atoms): 33 to 46 s each on one shared H100.", "checks of the proposed structures with the learned potential PET-MAD and D3(BJ), 3 runs (117 to 119 atoms): 29 to 466 s each on 8 vCPUs (AMD EPYC).", "r²SCAN+rVV10 relaxation in our DFT code, with the learned potential PET-MAD choosing the steps, 16 runs (112 to 119 atoms): 25 to 190 s each on 16 vCPUs (AMD EPYC, Intel Xeon).", "r²SCAN+rVV10 single point in our DFT code, with a search for lower electronic states, 24 runs (112 to 119 atoms): 40 to 149 s each on 16 vCPUs (AMD EPYC, AMD EPYC 9755, Intel Xeon).", "r²SCAN+rVV10 relaxation of a molecule in our DFT code, with the learned potential PET-MAD choosing the steps, 3 runs (2 to 5 atoms): 14 to 19 s each on 8 vCPUs (AMD EPYC, Intel Xeon).", "r²SCAN+rVV10 single point of a molecule in our DFT code, with a search for lower electronic states, 3 runs (2 to 5 atoms): 18 to 26 s each on 8 vCPUs (AMD EPYC, Intel Xeon).", "search for the step's paths with the learned potential PET-MAD and D3(BJ) (119 atoms): 5,043 s on 16 vCPUs (AMD EPYC).", "searches for saddles and their ends with a learned potential, and not DFT, 3 runs (119 atoms): 19 to 454 s each on one shared H100.", "turning groups about their bonds, with no energies: 2 s on 4 vCPUs (Intel Xeon).", "r²SCAN+rVV10 search for saddles and their ends in our DFT code, with the learned potential PET-MAD choosing the steps, 2 runs (119 atoms): 1,052 to 1,291 s each on 16 vCPUs (AMD EPYC, Intel Xeon).", "rev-vdW-DF2 single point in our DFT code, with a search for lower electronic states, 2 runs (115 to 117 atoms): 40 to 53 s each on 16 vCPUs (AMD EPYC, Intel Xeon).", "RPBE single point in our DFT code, with a search for lower electronic states, 2 runs (115 to 117 atoms): 27 to 37 s each on 16 vCPUs (AMD EPYC, Intel Xeon).", "HSE06-D3(BJ) single point in our DFT code, with a search for lower electronic states (117 atoms): 224 s on 16 vCPUs (AMD EPYC).", "ωB97M-V single point in our DFT code, with a search for lower electronic states (117 atoms): 965 s on 16 vCPUs (Intel Xeon).", "rev-vdW-DF2 single point of a molecule in our DFT code, with a search for lower electronic states, 2 runs (2 to 4 atoms): 10 to 31 s each on 8 vCPUs (AMD EPYC, Intel Xeon).", "RPBE single point of a molecule in our DFT code, with a search for lower electronic states, 2 runs (2 to 4 atoms): 6 to 20 s each on 8 vCPUs (AMD EPYC, Intel Xeon).", "HSE06-D3(BJ) single point of a molecule in our DFT code, with a search for lower electronic states, 2 runs (2 to 4 atoms): 11 to 25 s each on 8 vCPUs (AMD EPYC, Intel Xeon).", "ωB97M-V single point of a molecule in our DFT code, with a search for lower electronic states, 2 runs (2 to 4 atoms): 31 to 66 s each on 8 vCPUs (AMD EPYC, Intel Xeon).", "HSE06-D3(BJ) single point in our DFT code, with a search for lower electronic states (115 atoms): 15 s on one H200.", "ωB97M-V single point in our DFT code, with a search for lower electronic states (115 atoms): 28 s on one H200.", "rev-vdW-DF2 single points on 7 structures in our DFT code, with a search for lower electronic states (119 atoms): 714 s on 16 vCPUs (Intel Xeon).", "RPBE single points on 7 structures in our DFT code, with a search for lower electronic states (119 atoms): 265 s on 16 vCPUs (Intel Xeon).", "HSE06-D3(BJ) single points on 7 structures in our DFT code, with a search for lower electronic states (119 atoms): 1,206 s on 16 vCPUs (AMD EPYC).", "ωB97M-V single points on 7 structures in our DFT code, with a search for lower electronic states (119 atoms): 4,022 s on 16 vCPUs (AMD EPYC).", "r²SCAN+rVV10 force constants by finite differences in our DFT code, 8 runs (115 to 119 atoms): 372 to 1,526 s each on 16 vCPUs (AMD EPYC, Intel Xeon).", "r²SCAN+rVV10 force constants by finite differences in our DFT code, 2 runs (2 to 4 atoms): 44 to 53 s each on 8 vCPUs (AMD EPYC, Intel Xeon).", "single points of a molecule or a capped cluster in HSE06-D3(BJ), ωB97M-V, r²SCAN+rVV10, in a triple-zeta basis, in our DFT code, 10 runs (2 to 16 atoms): 3 to 12 s each on 8 vCPUs (AMD EPYC).", "CCSD(T) of a molecule or a capped cluster in a triple-zeta basis, with MP2 in a quadruple-zeta one, in our DFT code, 8 runs (12 to 16 atoms): 31 to 168 s each on 16 vCPUs (AMD EPYC, Intel Xeon).", "CCSD(T) of a molecule or a capped cluster in a triple-zeta basis, with MP2 in a quadruple-zeta one, in our DFT code, 2 runs (2 to 4 atoms): 3 to 6 s each on 8 vCPUs (AMD EPYC)."]}